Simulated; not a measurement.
{"formula": "Ca6MgGa2", "space_group": "Immm", "property": "electric field gradients and quadrupole couplings", "method": {"name": "r²SCAN", "program": "dft", "known_error": "These runs use the DFT code's usual PAW data, as the ground state did."}, "notes": ["The gradients are for atoms at rest. Vzz is the tensor's principal value of largest size. A coupling is the size of eQVzz/h, for the isotope's tabulated quadrupole moment Q (Stone, IAEA, INDC(NDS)-0833, 2021). A site's number counts its element's sites in the structure's order.", "The gradients are those of the magnetic state, whose order, uneven filling of the orbitals or slight distortion can give a site a gradient or an asymmetry that the structure's symmetry forbids. Where it makes a site's atoms differ, the largest is given. An NQR line leaves out the hyperfine field of that order, which would split it."], "caution": "Some of these results are doubtful; see the notes after them.", "structure": {"cell": {"a": 10.116, "b": 10.189, "c": 11.45}, "sites": [["Ca", "8l", 0, 0.1979, 0.2495], ["Ca", "8m", 0.3231, 0, 0.3386], ["Ca", "8n", 0.2899, 0.1851, 0], ["Mg", "2a", 0, 0, 0], ["Mg", "2c", 0.5, 0.5, 0], ["Ga", "4g", 0, 0.2984, 0], ["Ga", "4j", 0.5, 0, 0.1163]], "relaxed_in": "r²SCAN", "starting_structure": "a calculated one from the Alexandria database"}, "values": {"sites": {"Ca1": {"Vzz_1e21_V_per_m2": -2.72, "asymmetry": 0.95, "isotope": "43Ca", "quadrupole_coupling_size_MHz": 2.69, "highest_NQR_line_MHz": 0.52}, "Ca2": {"Vzz_1e21_V_per_m2": -0.8, "asymmetry": 0.61, "isotope": "43Ca", "quadrupole_coupling_size_MHz": 0.786, "highest_NQR_line_MHz": 0.162}, "Ca3": {"Vzz_1e21_V_per_m2": -3.41, "asymmetry": 0.01, "isotope": "43Ca", "quadrupole_coupling_size_MHz": 3.36, "highest_NQR_line_MHz": 0.72}, "Mg1": {"Vzz_1e21_V_per_m2": -1.96, "asymmetry": 0.13, "isotope": "25Mg", "quadrupole_coupling_size_MHz": 9.46, "highest_NQR_line_MHz": 2.83}, "Mg2": {"Vzz_1e21_V_per_m2": 0.37, "asymmetry": 0.65, "isotope": "25Mg", "quadrupole_coupling_size_MHz": 1.77, "highest_NQR_line_MHz": 0.497}, "Ga1": {"Vzz_1e21_V_per_m2": 5.51, "asymmetry": 0.78, "Vzz_axis": "along b (towards a neighbouring Mg)", "isotope": "69Ga", "quadrupole_coupling_size_MHz": 22.8, "highest_NQR_line_MHz": 12.5}, "Ga2": {"Vzz_1e21_V_per_m2": -3.1, "asymmetry": 0.86, "Vzz_axis": "along c (towards a neighbouring Ga)", "isotope": "69Ga", "quadrupole_coupling_size_MHz": 12.8, "highest_NQR_line_MHz": 7.15}}}, "ground_state": {"method": "r²SCAN", "program": "dft", "energy_above_hull_meV_per_atom": 33, "magnetic_order": "ferromagnetic"}, "notes_on_the_results": {"notes": ["At Ca1, Ca2, Ca3, Mg1 and Mg2, a coarser mesh of k-points may change the gradient by up to a quarter, or by 0.04 × 10²¹ V/m² where it is small.", "Where the asymmetry is near 1, Vzz's sign and axis say little.", "The remaining notes are on the crystal's structure and ground state.", "DFT often gives a metal weak moments that the real one lacks, so this one's may not be real."]}, "run_times": {"this_property": ["r²SCAN single point with electric field gradients (18 atoms, 7×7×7 k-mesh, spin-polarised): 2.8 min on 16 vCPUs (Intel Xeon).", "r²SCAN single point with electric field gradients on a coarser k-mesh as a check (18 atoms, 192 k-points, spin-polarised): 35 s on 16 vCPUs (Intel Xeon).", "Together these used 54 vCPU-minutes."]}}